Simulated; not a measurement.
{"material": "amorphous La₀.₇Mg₀.₃O₁.₃₅ on 4H-SiC", "family": "amorphous insulators on GaN and silicon carbide", "design": {"channel": "4H-SiC", "host": "La", "guest": "Mg", "share": 0.3, "nitrogen": 0}, "what": "one cell of amorphous La₀.₇Mg₀.₃O₁.₃₅", "formula": "La30Mg13O58", "method": "Quenched from the melt with the learned potential PET-MAD, which also gave the vibrations, and relaxed with its cell in r²SCAN (our DFT code). The gap with vibrations is from one snapshot, so its difference from the gap at rest is noisy. A gap is at Γ. It passes over one filled level for every 20 anions, and up to as many empty ones that are spread over fewer than ten atoms. The optical permittivity is from r²SCAN in VASP.", "check_against_measurements": {"summary": "Barriers for holes were compared with 18 photoemission values from three groups, mostly of simple oxides on GaN. A change of insulator within one group's values was 0.63 eV off, against 1.03 eV for predicting no change, but among the metal oxides alone it was hardly better than predicting no change. Barriers for electrons failed the same check (1.6 eV off, no better than no change), and oxynitrides, the interface's own dipole and the other properties are unchecked.", "properties": {"barrier for holes": {"bar": "missed, with an error in a change of 0.63 eV, where 0.5 was allowed and predicting no change gives 1.03", "least_change_taken_as_resolved": "0.65 eV"}}, "failed": {"barrier for electrons": "an error in a change of 1.63 eV, against a bar of 0.50 and 1.60 for predicting no change"}}, "known_limit": "Against 12 measured cases on GaN and SiC, ten of this method's conduction edges were within about 0.8 eV, as often high as low. MgO's was about 3 eV too low, and that of an oxide of Al and Ti 1.5 eV too high. So a change in the barrier for electrons between insulators was no better than predicting none.", "caveats": ["By our own rule, a cell is partly crystallised if its cations' strongest Bragg peak is over half a perfect crystal's. Glassy ones have 0.15 to 0.4 of it, and some lie between.", "The hybrid's gaps of these glasses can miss those of real films by about 2 eV either way. Silica's is 9.9 eV against a measured 8.9 (Afanas'ev and Stesmans, 2000), and MgO's barriers on GaN are 2.3 eV for holes and 0.1 for electrons, against a measured 1.2 and 2.8 (Supardan and colleagues, 2019)."], "quench_ps": 13.8, "partly_crystallised": false, "density_g_cm3": 5.467, "optical_permittivity_zz": 3.863, "gap_ev": {"r2scan": 3.586, "hse06": 4.569, "dielectric_dependent_pbe0": 5.382, "dielectric_dependent_pbe0_with_vibrations": 5.195}, "cations": {"La": {"anions_around": 6.267, "median_bond_angstrom": 2.465}, "Mg": {"anions_around": 4.615, "median_bond_angstrom": 2.042}}, "largest_force_left_ev_angstrom": 0.026, "structure_from_learned_potential": {"lattice_angstrom": [[11.79, 0.0, 0.0], [0.0, 11.79, 0.0], [0.0, 0.0, 11.79]], "sites_fractional": [["La", 0.1151, 0.6718, 0.7766], ["La", 0.5536, 0.6424, 0.5094], ["O", 0.9392, 0.8217, 0.0218], ["Mg", 0.7646, 0.86, 0.3292], ["La", 0.3144, 0.8923, 0.7242], ["O", 0.6341, 0.964, 0.9713], ["O", 0.9222, 0.7715, 0.6397], ["La", 0.0179, 0.8407, 0.2637], ["O", 0.1693, 0.9223, 0.3886], ["O", 0.8441, 0.7174, 0.2803], ["La", 0.0677, 0.8879, 0.5524], ["O", 0.3561, 0.4171, 0.0734], ["O", 0.5149, 0.7765, 0.7029], ["Mg", 0.1587, 0.1434, 0.1277], ["La", 0.2003, 0.8723, 0.0201], ["La", 0.8842, 0.1452, 0.2938], ["Mg", 0.5938, 0.1714, 0.4583], ["Mg", 0.639, 0.237, 0.2299], ["O", 0.6241, 0.6182, 0.1567], ["O", 0.2926, 0.5882, 0.805], ["La", 0.0414, 0.1802, 0.6347], ["O", 0.0843, 0.4805, 0.9974], ["O", 0.6238, 0.3694, 0.1276], ["O", 0.0677, 0.2725, 0.8083], ["O", 0.9314, 0.3497, 0.2363], ["Mg", 0.6066, 0.8849, 0.8243], ["O", 0.7629, 0.1655, 0.1379], ["O", 0.0809, 0.9995, 0.1353], ["La", 0.4008, 0.2529, 0.1656], ["O", 0.0595, 0.7171, 0.4165], ["La", 0.2559, 0.7121, 0.4062], ["La", 0.3952, 0.1759, 0.6498], ["O", 0.6364, 0.8664, 0.216], ["La", 0.7527, 0.7499, 0.0784], ["La", 0.3918, 0.4125, 0.4037], ["O", 0.2951, 0.1515, 0.0236], ["O", 0.3608, 0.3201, 0.7824], ["O", 0.0667, 0.2503, 0.0517], ["O", 0.8605, 0.2673, 0.669], ["La", 0.4809, 0.0741, 0.9481], ["La", 0.726, 0.1237, 0.7217], ["O", 0.9072, 0.912, 0.4226], ["O", 0.9189, 0.637, 0.8435], ["O", 0.4092, 0.647, 0.0712], ["La", 0.9224, 0.4294, 0.7896], ["Mg", 0.6758, 0.0138, 0.1293], ["O", 0.928, 0.4603, 0.4638], ["O", 0.6999, 0.5379, 0.4299], ["O", 0.2194, 0.7584, 0.6121], ["Mg", 0.9634, 0.391, 0.0757], ["La", 0.4823, 0.7482, 0.2262], ["O", 0.2697, 0.2957, 0.5284], ["La", 0.7613, 0.4955, 0.233], ["La", 0.2682, 0.454, 0.6663], ["O", 0.7376, 0.911, 0.7261], ["O", 0.5944, 0.252, 0.6122], ["La", 0.55, 0.9194, 0.5498], ["O", 0.237, 0.76, 0.2093], ["O", 0.1348, 0.879, 0.8168], ["La", 0.8813, 0.6562, 0.4654], ["O", 0.4497, 0.487, 0.5838], ["O", 0.0434, 0.1855, 0.4338], ["O", 0.6624, 0.7396, 0.8952], ["O", 0.5389, 0.1191, 0.1365], ["O", 0.7072, 0.7937, 0.4935], ["O", 0.9375, 0.0186, 0.6547], ["O", 0.8402, 0.9605, 0.2028], ["La", 0.0737, 0.3749, 0.3655], ["Mg", 0.8126, 0.9211, 0.5662], ["La", 0.9278, 0.8963, 0.8223], ["Mg", 0.9278, 0.9865, 0.0661], ["O", 0.697, 0.0473, 0.5303], ["O", 0.2301, 0.2176, 0.2614], ["O", 0.4424, 0.8027, 0.431], ["Mg", 0.9684, 0.2052, 0.9295], ["O", 0.9067, 0.0576, 0.9185], ["O", 0.0806, 0.4993, 0.688], ["O", 0.4463, 0.592, 0.3522], ["O", 0.3726, 0.8845, 0.9164], ["O", 0.8599, 0.3307, 0.951], ["La", 0.2125, 0.331, 0.9379], ["La", 0.7551, 0.686, 0.7398], ["La", 0.4516, 0.6759, 0.882], ["Mg", 0.7158, 0.2719, 0.0131], ["O", 0.549, 0.5127, 0.9101], ["O", 0.4962, 0.021, 0.7425], ["O", 0.4473, 0.0823, 0.485], ["O", 0.507, 0.2703, 0.3383], ["O", 0.8726, 0.561, 0.0925], ["O", 0.7346, 0.4944, 0.6941], ["La", 0.7625, 0.372, 0.5225], ["La", 0.2492, 0.0952, 0.4123], ["O", 0.7311, 0.2361, 0.373], ["La", 0.5654, 0.3903, 0.7725], ["Mg", 0.9867, 0.6351, 0.9997], ["La", 0.2347, 0.5729, 0.1221], ["Mg", 0.522, 0.5005, 0.0738], ["O", 0.6229, 0.226, 0.8748], ["O", 0.1435, 0.6982, 0.9856], ["O", 0.2243, 0.0494, 0.621], ["O", 0.2227, 0.506, 0.3301]]}, "structure_after_r2scan": {"lattice_angstrom": [[11.297, 0.209, -0.309], [0.209, 12.143, 0.349], [-0.309, 0.349, 12.005]], "sites_fractional": [["La", 0.1065, 0.6802, 0.7824], ["La", 0.5724, 0.6319, 0.5078], ["O", 0.9086, 0.8532, 0.0098], ["Mg", 0.7529, 0.8421, 0.3504], ["La", 0.3109, 0.9137, 0.7431], ["O", 0.6399, 0.9621, 0.9921], ["O", 0.9315, 0.7813, 0.6616], ["La", 0.9973, 0.7842, 0.2445], ["O", 0.1679, 0.9141, 0.3898], ["O", 0.8196, 0.6931, 0.3335], ["La", 0.0598, 0.892, 0.5509], ["O", 0.3863, 0.4332, 0.0602], ["O", 0.492, 0.7966, 0.7294], ["Mg", 0.1662, 0.1305, 0.1033], ["La", 0.2107, 0.8558, 0.0303], ["La", 0.8966, 0.086, 0.3167], ["Mg", 0.5917, 0.1582, 0.4528], ["Mg", 0.6617, 0.2343, 0.2244], ["O", 0.6206, 0.6085, 0.1423], ["O", 0.2745, 0.5572, 0.816], ["La", 0.0397, 0.1815, 0.6293], ["O", 0.0928, 0.476, 0.011], ["O", 0.672, 0.3628, 0.1216], ["O", 0.0788, 0.2957, 0.7826], ["O", 0.9483, 0.3779, 0.2142], ["Mg", 0.5898, 0.8951, 0.845], ["O", 0.7954, 0.1381, 0.1328], ["O", 0.0827, 0.9937, 0.1097], ["La", 0.3895, 0.2681, 0.1786], ["O", 0.0579, 0.7113, 0.4298], ["La", 0.2642, 0.7338, 0.4219], ["La", 0.391, 0.1863, 0.6397], ["O", 0.6191, 0.8628, 0.2322], ["La", 0.738, 0.777, 0.0748], ["La", 0.4262, 0.4146, 0.4153], ["O", 0.3134, 0.1781, 0.0198], ["O", 0.3663, 0.3255, 0.7675], ["O", 0.0826, 0.2449, 0.0191], ["O", 0.8473, 0.2724, 0.6687], ["La", 0.4851, 0.0947, 0.9547], ["La", 0.7216, 0.1212, 0.7306], ["O", 0.8812, 0.921, 0.4343], ["O", 0.9091, 0.6186, 0.8509], ["O", 0.3763, 0.7026, 0.058], ["La", 0.9112, 0.4374, 0.7693], ["Mg", 0.6685, 0.0083, 0.1485], ["O", 0.9208, 0.4495, 0.4365], ["O", 0.6477, 0.4932, 0.4087], ["O", 0.2192, 0.7736, 0.6278], ["Mg", 0.9837, 0.3643, 0.0626], ["La", 0.4859, 0.7265, 0.2237], ["O", 0.262, 0.3208, 0.5216], ["La", 0.793, 0.5125, 0.2416], ["La", 0.2512, 0.4646, 0.6539], ["O", 0.7315, 0.9092, 0.7457], ["O", 0.5801, 0.264, 0.59], ["La", 0.5382, 0.9147, 0.567], ["O", 0.2041, 0.7368, 0.224], ["O", 0.1409, 0.8771, 0.8308], ["La", 0.9071, 0.6303, 0.5089], ["O", 0.4451, 0.5072, 0.6001], ["O", 0.0463, 0.1697, 0.4334], ["O", 0.6437, 0.7441, 0.9076], ["O", 0.5481, 0.1342, 0.1439], ["O", 0.7036, 0.7834, 0.5365], ["O", 0.9349, 0.0258, 0.6521], ["O", 0.8367, 0.9281, 0.208], ["La", 0.092, 0.3494, 0.3476], ["Mg", 0.8054, 0.9188, 0.5845], ["La", 0.9349, 0.9151, 0.833], ["Mg", 0.904, 0.0119, 0.0634], ["O", 0.683, 0.0411, 0.549], ["O", 0.2165, 0.1887, 0.2472], ["O", 0.4553, 0.8003, 0.4379], ["Mg", 0.9763, 0.2166, 0.8983], ["O", 0.8892, 0.0851, 0.8955], ["O", 0.0512, 0.5357, 0.6617], ["O", 0.4137, 0.6002, 0.3582], ["O", 0.3773, 0.9197, 0.9255], ["O", 0.867, 0.3399, 0.9358], ["La", 0.2312, 0.3487, 0.9247], ["La", 0.7443, 0.7034, 0.7525], ["La", 0.4443, 0.6653, 0.8837], ["Mg", 0.7382, 0.2611, 0.0088], ["O", 0.5664, 0.514, 0.8936], ["O", 0.5005, 0.0395, 0.7501], ["O", 0.4391, 0.0827, 0.4828], ["O", 0.5236, 0.2734, 0.3332], ["O", 0.9061, 0.6378, 0.1351], ["O", 0.7336, 0.5265, 0.6585], ["La", 0.7591, 0.3491, 0.4965], ["La", 0.2458, 0.0784, 0.4052], ["O", 0.7483, 0.199, 0.3725], ["La", 0.5677, 0.397, 0.7569], ["Mg", 0.9855, 0.6134, 0.0012], ["La", 0.2418, 0.5654, 0.1245], ["Mg", 0.5619, 0.4771, 0.0575], ["O", 0.6282, 0.2312, 0.8713], ["O", 0.1279, 0.6971, 0.9851], ["O", 0.2175, 0.0614, 0.6172], ["O", 0.2638, 0.4224, 0.2777]]}, "run_times": ["r²SCAN and HSE06 on the channel's crystal in our DFT code (8 atoms): 8 s on 16 vCPUs (Intel Xeon).", "melt, quench and vibrations of the glass with PET-MAD, 6 runs (101 atoms): 1,826 to 1,907 s each on 4 vCPUs (AMD EPYC).", "r²SCAN relaxation of the glass in our DFT code, 6 runs (101 atoms): 114 to 884 s each on 16 vCPUs (AMD EPYC, Intel Xeon).", "levels of the glass in our DFT code, once with HSE06 and twice with dielectric-dependent PBE0, 6 runs (101 atoms): 288 to 979 s each on 16 vCPUs (AMD EPYC, Intel Xeon).", "melt and quench of the insulator on the channel with PET-MAD, 10 runs (274 atoms): 724 to 2,111 s each on 16 vCPUs (AMD EPYC, Intel Xeon).", "r²SCAN relaxation of the stack in our DFT code, 10 runs (370 atoms): 243 to 831 s each on 16 vCPUs (AMD EPYC, Intel Xeon)."]}